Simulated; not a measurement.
{"formula": "Ni6Pd2N", "space_group": "Fm-3m", "property": "plasma frequency and Fermi velocity", "method": {"name": "r²SCAN", "program": "The DFT code and BoltzTraP2 26.3.1", "known_error": "In our tests on 28 metals, its plasma frequencies missed the measured ones by 13% in the median and were mostly too high, most of all in the magnets Fe and FeSn, at 1.7 and 2.6 times the measured."}, "notes": ["BoltzTraP2 interpolated the bands from 195 irreducible k-points. The sums over the Fermi surface are at 300 K, without spin–orbit coupling. The plasma frequency is Drude's, unscreened. All electrons are taken to have one mean free path λ, which isn't calculated. Correlations that make electrons heavier are left out.", "These are the figures of the magnetic order that is given, and can change much with that order.", "The remaining notes are on the crystal's structure and ground state.", "r²SCAN can give a metal moments that are too large, or that the real one lacks, and can choose the wrong order."], "structure": {"cell": {"a": 7.365}, "sites": [["Ni", "24e", 0.2573, 0, 0], ["Pd", "8c", 0.25, 0.25, 0.25], ["N", "4a", 0, 0, 0]], "relaxed_in": "r²SCAN", "starting_structure": "a calculated one from the Alexandria database"}, "values": {"plasma_frequency_eV": 2.95, "rms_fermi_velocity_1e5_m_per_s": 1.66, "resistivity_times_mean_free_path_1e-16_ohm_m2": 10.4, "spin_polarisation_of_current_percent": -35}, "ground_state": {"method": "r²SCAN", "program": "dft", "energy_above_hull_meV_per_atom": 61, "magnetic_order": "ferromagnetic"}, "notes_on_the_results": {"notes": ["The mean plasma frequency is 1.68 eV for the majority spin and 2.43 eV for the minority spin, which add in squares. In these sums the two spins have 0.30 and 1.05 states per eV and atom, with root-mean-square velocities of 2.00 and 1.54 × 10⁵ m/s. With one relaxation time, the current's spin polarisation is 35%, in favour of the minority spin."]}, "run_times": {"this_property": ["r²SCAN single point with band energies (9 atoms, 1,024 k-points, bands at 35 k-points, spin-polarised): 19 s on 4 vCPUs (AMD EPYC).", "r²SCAN single point with band energies, 4 runs (9 atoms, 1,024 k-points, spin-polarised): from 10 s (bands at 84 k-points) to 26 s (bands at 320 k-points) on 16 vCPUs (AMD EPYC), summing to 68 s.", "BoltzTraP2, band interpolation and Boltzmann transport, 3 runs (9 atoms, 22 bands): from 9 s (35 irreducible k-points) to 12 s (195 irreducible k-points) on 4 vCPUs (Intel Xeon), summing to 31 s.", "Together these used 21 vCPU-minutes."]}}